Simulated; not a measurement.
{"formula": "Na2Ni3Se4", "space_group": "Fmmm", "property": "Bader charges", "method": {"name": "r²SCAN, with Bader's analysis of the density", "program": "our DFT code", "known_error": "In our tests on over 100 crystals, our DFT code's and VASP's mean charges of an element differed by 0.01 e in the median, and by about 0.3 e at most, in perchlorates, where our DFT code's match a calculation with all the electrons."}, "notes": ["Sites are numbered by element in the order of the structure's list, and are given only where an element's atoms differ by 0.05 e or more.", "A Bader charge is not an oxidation state: in a salt it's usually smaller, and in an alloy it also counts how the atoms share the space.", "Our own script averages the atoms' charges, and gives any maximum of the density on a bond between two like atoms of a non-metal or metalloid to those atoms."], "caution": "The crystal's structure or ground state is in some doubt; see the notes after the results.", "structure": {"cell": {"a": 5.538, "b": 10.924, "c": 12.112}, "sites": [["Na", "8i", 0, 0, 0.3559], ["Ni", "4a", 0, 0, 0], ["Ni", "8e", 0.25, 0.25, 0], ["Se", "16m", 0, 0.1555, 0.1284]], "relaxed_in": "r²SCAN", "starting_structure": "a calculated one, made by putting other elements into a structure from the Materials Project or the Crystallography Open Database and relaxing it with the learned potential PET-OMat"}, "values": {"mean_charges_e": {"Na": 0.87, "Ni": 0.27, "Se": -0.64}, "charges_of_unlike_sites_e": {"Ni1": 0.22, "Ni2": 0.3}, "mean_basin_volumes_Å3": {"Na": 10.7, "Ni": 15.3, "Se": 28.9}}, "ground_state": {"method": "r²SCAN", "program": "our DFT code", "energy_above_hull_meV_per_atom": 34, "magnetic_order": "none"}, "notes_on_the_results": {"notes": ["The remaining notes are on the crystal's structure and ground state.", "In r²SCAN, a gap as narrow as this crystal's is often half the real one, or less."]}, "run_times": {"this_property": ["Our DFT code, r²SCAN single point with Bader charges (9 atoms, 240 k-points): 15 s on 4 vCPUs (AMD EPYC)."]}}